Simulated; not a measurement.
{"formula": "CsRb2I2Br", "space_group": "I4/mmm", "property": "effective masses", "method": {"name": "r²SCAN+rVV10 without spin–orbit coupling or phonons, as the bare bands' conductivity masses, averaged over each edge's carriers at 300 K", "program": "The DFT code and BoltzTraP2 26.3.1", "known_error": "In our tests against HSE06 with spin–orbit coupling, r²SCAN's mean masses were 8% off for the electrons of 12 semiconductors and 13% off for the holes of nine, which were mostly too light."}, "notes": ["A carrier's mass is the harmonic mean over directions.", "The distance to the next band is the least at one k-point, among the states within 0.1 eV of the edge.", "Spin–orbit coupling on its heavy atoms can change the masses markedly.", "Spin–orbit coupling splits a degenerate valence top, and can make the holes' density-of-states mass lighter.", "The remaining notes are on the crystal's structure and ground state.", "The gap of a halide in r²SCAN+rVV10 is typically 25 to 35% too narrow, by our tests.", "With spin–orbit coupling a gap in r²SCAN+rVV10 is usually too narrow, so it needn't be nearer the real one than the gap without."], "structure": {"cell": {"a": 5.139, "c": 21.857}, "sites": [["Cs", "2a", 0, 0, 0], ["Rb", "4e", 0, 0, 0.3389], ["I", "4e", 0, 0, 0.1717], ["Br", "2b", 0, 0, 0.5]], "relaxed_in": "r²SCAN+rVV10", "starting_structure": "a calculated one, made by putting other elements into a structure from the Materials Project or the Crystallography Open Database and relaxing it with the learned potential PET-OMat"}, "values": {"electron_mass_mₑ": 0.36, "electron_masses_by_direction_mₑ": {"in the ab plane": 0.36, "along c": 0.37}, "electron_density_of_states_mass_mₑ": 0.36, "effective_density_of_conduction_states_at_300_K_per_cm3": 5.3e+18, "conduction_bottom_at": "Γ", "distance_to_the_next_conduction_band_eV": 0.61, "hole_mass_mₑ": 2.7, "hole_masses_by_direction_mₑ": {"in the ab plane": 2.1, "along c": 5.4}, "hole_density_of_states_mass_mₑ": 5.2, "effective_density_of_valence_states_at_300_K_per_cm3": 3e+20, "valence_top_at": "Γ", "distance_to_the_next_valence_band_eV": 0.0}, "ground_state": {"method": "r²SCAN+rVV10", "program": "dft", "energy_above_hull_meV_per_atom": 24, "magnetic_order": "none"}, "notes_on_the_results": {"notes": ["Two bands meet at the valence top, to within 5 meV."]}, "run_times": {"this_property": ["r²SCAN+rVV10 single point with band energies, 2 runs (6 atoms, 75 k-points): 10 s (bands at 34 k-points) and 12 s (bands at 30 k-points) on 4 vCPUs (Intel Xeon).", "r²SCAN+rVV10 single point with band energies, 4 runs (6 atoms, 75 k-points): from 7 s (bands at 144 k-points) to 12 s (bands at 320 k-points) on 16 vCPUs (Intel Xeon), summing to 42 s.", "BoltzTraP2, band interpolation and Boltzmann transport (6 atoms, 6 bands, 346 irreducible k-points): 9 s on 4 vCPUs (AMD EPYC).", "Together these used 13 vCPU-minutes."]}}